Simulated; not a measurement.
{"material": "amorphous Ca₀.₇Ti₀.₃O₁.₃ on GaN", "family": "amorphous insulators on GaN and silicon carbide", "design": {"channel": "GaN", "host": "Ca", "guest": "Ti", "share": 0.3, "nitrogen": 0}, "what": "one periodic stack of amorphous Ca₀.₇Ti₀.₃O₁.₃ and GaN(0001), with two interfaces", "formula": "Ca35Ga120Ti15H18N120O74", "method": "Quenched from the melt with the learned potential PET-MAD, and partly relaxed in r²SCAN with the channel's inner planes held. The barriers use this stack's line-up, HSE06 edges for the channel, and dielectric-dependent PBE0 edges for the vibrating glass. The channel is two mirrored halves, whose backs are capped with hydrogen and face each other across a gap.", "check_against_measurements": {"summary": "Barriers for holes were compared with 18 photoemission values from three groups, mostly of simple oxides on GaN. A change of insulator within one group's values was 0.63 eV off, against 1.03 eV for predicting no change, but among the metal oxides alone it was hardly better than predicting no change. Barriers for electrons failed the same check (1.6 eV off, no better than no change), and oxynitrides, the interface's own dipole and the other properties are unchecked.", "properties": {"barrier for holes": {"bar": "missed, with an error in a change of 0.63 eV, where 0.5 was allowed and predicting no change gives 1.03", "least_change_taken_as_resolved": "0.65 eV"}}, "failed": {"barrier for electrons": "an error in a change of 1.63 eV, against a bar of 0.50 and 1.60 for predicting no change"}}, "known_limit": "Against 12 measured cases on GaN and SiC, ten of this method's conduction edges were within about 0.8 eV, as often high as low. MgO's was about 3 eV too low, and that of an oxide of Al and Ti 1.5 eV too high. So a change in the barrier for electrons between insulators was no better than predicting none.", "caveats": ["By our own rule, a cell is partly crystallised if its cations' strongest Bragg peak is over half a perfect crystal's. Glassy ones have 0.15 to 0.4 of it, and some lie between.", "The hybrid's gaps of these glasses can miss those of real films by about 2 eV either way. Silica's is 9.9 eV against a measured 8.9 (Afanas'ev and Stesmans, 2000), and MgO's barriers on GaN are 2.3 eV for holes and 0.1 for electrons, against a measured 1.2 and 2.8 (Supardan and colleagues, 2019)."], "quench_ps": 14.1, "partly_crystallised": false, "strongest_bragg_peak_of_the_cations": 0.246, "barriers_ev": {"electrons": 1.769, "holes": 0.84}, "r2scan_gap_at_one_k_point_ev": 1.899, "largest_force_left_ev_angstrom": 0.122, "structure_from_learned_potential": {"lattice_angstrom": [[9.567, 5.524, 0.0], [-9.567, 5.524, 0.0], [0.0, 0.0, 50.554]], "sites_fractional": [["Ga", 0.0021, 0.5053, 0.5562], ["Ga", 0.1659, 0.8334, 0.5548], ["Ga", 0.995, 0.9982, 0.5553], ["Ga", 0.1705, 0.3363, 0.5442], ["Ga", 0.3294, 0.6699, 0.5556], ["Ga", 0.3317, 0.1648, 0.5558], ["Ga", 0.5004, 0.5035, 0.5571], ["Ga", 0.6685, 0.8368, 0.5553], ["Ga", 0.5003, 0.0067, 0.5561], ["Ga", 0.6674, 0.3386, 0.5567], ["Ga", 0.8339, 0.6695, 0.5565], ["Ga", 0.8327, 0.1648, 0.5545], ["N", 0.1646, 0.6685, 0.5417], ["N", 0.332, 0.0013, 0.5422], ["N", 0.165, 0.1649, 0.542], ["N", 0.3362, 0.506, 0.5418], ["N", 0.5, 0.8363, 0.5433], ["N", 0.4966, 0.3334, 0.5435], ["N", 0.6652, 0.6681, 0.5428], ["N", 0.8338, 0.0007, 0.5416], ["N", 0.6699, 0.1724, 0.5426], ["N", 0.8348, 0.502, 0.5428], ["N", 0.0, 0.836, 0.5423], ["N", 0.0007, 0.3355, 0.5421], ["Ga", 0.1662, 0.6669, 0.5036], ["Ga", 0.3334, 0.9997, 0.5038], ["Ga", 0.1665, 0.1627, 0.5026], ["Ga", 0.338, 0.5048, 0.5026], ["Ga", 0.5006, 0.8344, 0.5044], ["Ga", 0.5, 0.3335, 0.5045], ["Ga", 0.6672, 0.6671, 0.5043], ["Ga", 0.8332, 0.9995, 0.5034], ["Ga", 0.6663, 0.1676, 0.5041], ["Ga", 0.8331, 0.5004, 0.5044], ["Ga", 0.9996, 0.8327, 0.504], ["Ga", 0.9965, 0.3338, 0.5027], ["N", 0.0, 0.5, 0.491], ["N", 0.1667, 0.8333, 0.491], ["N", 0.0, 0.0, 0.491], ["N", 0.1667, 0.3333, 0.491], ["N", 0.3333, 0.6667, 0.491], ["N", 0.3333, 0.1667, 0.491], ["N", 0.5, 0.5, 0.491], ["N", 0.6667, 0.8333, 0.491], ["N", 0.5, 0.0, 0.491], ["N", 0.6667, 0.3333, 0.491], ["N", 0.8333, 0.6667, 0.491], ["N", 0.8333, 0.1667, 0.491], ["Ga", 0.0, 0.5, 0.4523], ["Ga", 0.1667, 0.8333, 0.4523], ["Ga", 0.0, 0.0, 0.4523], ["Ga", 0.1667, 0.3333, 0.4523], ["Ga", 0.3333, 0.6667, 0.4523], ["Ga", 0.3333, 0.1667, 0.4523], ["Ga", 0.5, 0.5, 0.4523], ["Ga", 0.6667, 0.8333, 0.4523], ["Ga", 0.5, 0.0, 0.4523], ["Ga", 0.6667, 0.3333, 0.4523], ["Ga", 0.8333, 0.6667, 0.4523], ["Ga", 0.8333, 0.1667, 0.4523], ["N", 0.1667, 0.6667, 0.4396], ["N", 0.3333, 1.0, 0.4396], ["N", 0.1667, 0.1667, 0.4396], ["N", 0.3333, 0.5, 0.4396], ["N", 0.5, 0.8333, 0.4396], ["N", 0.5, 0.3333, 0.4396], ["N", 0.6667, 0.6667, 0.4396], ["N", 0.8333, 1.0, 0.4396], ["N", 0.6667, 0.1667, 0.4396], ["N", 0.8333, 0.5, 0.4396], ["N", 0.0, 0.8333, 0.4396], ["N", 1.0, 0.3333, 0.4396], ["Ga", 0.1667, 0.6667, 0.4009], ["Ga", 0.3333, 1.0, 0.4009], ["Ga", 0.1667, 0.1667, 0.4009], ["Ga", 0.3333, 0.5, 0.4009], ["Ga", 0.5, 0.8333, 0.4009], ["Ga", 0.5, 0.3333, 0.4009], ["Ga", 0.6667, 0.6667, 0.4009], ["Ga", 0.8333, 1.0, 0.4009], ["Ga", 0.6667, 0.1667, 0.4009], ["Ga", 0.8333, 0.5, 0.4009], ["Ga", 0.0, 0.8333, 0.4009], ["Ga", 1.0, 0.3333, 0.4009], ["N", 0.0, 0.5, 0.3882], ["N", 0.1667, 0.8333, 0.3882], ["N", 0.0, 0.0, 0.3882], ["N", 0.1667, 0.3333, 0.3882], ["N", 0.3333, 0.6667, 0.3882], ["N", 0.3333, 0.1667, 0.3882], ["N", 0.5, 0.5, 0.3882], ["N", 0.6667, 0.8333, 0.3882], ["N", 0.5, 0.0, 0.3882], ["N", 0.6667, 0.3333, 0.3882], ["N", 0.8333, 0.6667, 0.3882], ["N", 0.8333, 0.1667, 0.3882], ["Ga", 0.0, 0.5, 0.3495], ["Ga", 0.1667, 0.8333, 0.3495], ["Ga", 0.0, 0.0, 0.3495], ["Ga", 0.1667, 0.3333, 0.3495], ["Ga", 0.3333, 0.6667, 0.3495], ["Ga", 0.3333, 0.1667, 0.3495], ["Ga", 0.5, 0.5, 0.3495], ["Ga", 0.6667, 0.8333, 0.3495], ["Ga", 0.5, 0.0, 0.3495], ["Ga", 0.6667, 0.3333, 0.3495], ["Ga", 0.8333, 0.6667, 0.3495], ["Ga", 0.8333, 0.1667, 0.3495], ["N", 0.1667, 0.6667, 0.3368], ["N", 0.3333, 1.0, 0.3368], ["N", 0.1667, 0.1667, 0.3368], ["N", 0.3333, 0.5, 0.3368], ["N", 0.5, 0.8333, 0.3368], ["N", 0.5, 0.3333, 0.3368], ["N", 0.6667, 0.6667, 0.3368], ["N", 0.8333, 1.0, 0.3368], ["N", 0.6667, 0.1667, 0.3368], ["N", 0.8333, 0.5, 0.3368], ["N", 0.0, 0.8333, 0.3368], ["N", 1.0, 0.3333, 0.3368], ["H", 0.3333, 1.0, 0.3167], ["H", 0.1667, 0.1667, 0.3167], ["H", 0.3333, 0.5, 0.3167], ["H", 0.5, 0.8333, 0.3167], ["H", 0.6667, 0.6667, 0.3167], ["H", 0.6667, 0.1667, 0.3167], ["H", 0.8333, 0.5, 0.3167], ["H", 0.0, 0.8333, 0.3167], ["H", 1.0, 0.3333, 0.3167], ["Ga", 0.0041, 0.5027, 0.9999], ["Ga", 0.1687, 0.8363, 0.0007], ["Ga", 0.0027, 0.9996, 0.9995], ["Ga", 0.1624, 0.3305, 0.9961], ["Ga", 0.333, 0.6692, 1.0], ["Ga", 0.3415, 0.1703, 0.9982], ["Ga", 0.5003, 0.4956, 0.0066], ["Ga", 0.6631, 0.8293, 0.0004], ["Ga", 0.5001, 0.0016, 0.9986], ["Ga", 0.6783, 0.3284, 0.0003], ["Ga", 0.8399, 0.6758, 0.0006], ["Ga", 0.8286, 0.1553, 0.0004], ["N", 0.1676, 0.6678, 0.0133], ["N", 0.3345, 0.0026, 0.0125], ["N", 0.1704, 0.1692, 0.0111], ["N", 0.3315, 0.4977, 0.0111], ["N", 0.5, 0.8333, 0.0125], ["N", 0.5097, 0.3333, 0.013], ["N", 0.666, 0.6651, 0.013], ["N", 0.8332, 0.9915, 0.0132], ["N", 0.6675, 0.1601, 0.0139], ["N", 0.838, 0.5052, 0.0123], ["N", 0.0051, 0.8381, 0.0137], ["N", 0.9971, 0.3304, 0.0114], ["Ga", 0.1663, 0.667, 0.0515], ["Ga", 0.3338, 0.0005, 0.0509], ["Ga", 0.1673, 0.1672, 0.0502], ["Ga", 0.3306, 0.4993, 0.0513], ["Ga", 0.5002, 0.8342, 0.051], ["Ga", 0.5011, 0.331, 0.0519], ["Ga", 0.6683, 0.6682, 0.0522], ["Ga", 0.8339, 0.9991, 0.0515], ["Ga", 0.6666, 0.1651, 0.0517], ["Ga", 0.8342, 0.5007, 0.051], ["Ga", 0.0013, 0.8347, 0.0517], ["Ga", 0.9995, 0.3328, 0.0505], ["N", 0.0, 0.5, 0.064], ["N", 0.1667, 0.8333, 0.064], ["N", 0.0, 0.0, 0.064], ["N", 0.1667, 0.3333, 0.064], ["N", 0.3333, 0.6667, 0.064], ["N", 0.3333, 0.1667, 0.064], ["N", 0.5, 0.5, 0.064], ["N", 0.6667, 0.8333, 0.064], ["N", 0.5, 0.0, 0.064], ["N", 0.6667, 0.3333, 0.064], ["N", 0.8333, 0.6667, 0.064], ["N", 0.8333, 0.1667, 0.064], ["Ga", 0.0, 0.5, 0.1027], ["Ga", 0.1667, 0.8333, 0.1027], ["Ga", 0.0, 0.0, 0.1027], ["Ga", 0.1667, 0.3333, 0.1027], ["Ga", 0.3333, 0.6667, 0.1027], ["Ga", 0.3333, 0.1667, 0.1027], ["Ga", 0.5, 0.5, 0.1027], ["Ga", 0.6667, 0.8333, 0.1027], ["Ga", 0.5, 0.0, 0.1027], ["Ga", 0.6667, 0.3333, 0.1027], ["Ga", 0.8333, 0.6667, 0.1027], ["Ga", 0.8333, 0.1667, 0.1027], ["N", 0.1667, 0.6667, 0.1154], ["N", 0.3333, 1.0, 0.1154], ["N", 0.1667, 0.1667, 0.1154], ["N", 0.3333, 0.5, 0.1154], ["N", 0.5, 0.8333, 0.1154], ["N", 0.5, 0.3333, 0.1154], ["N", 0.6667, 0.6667, 0.1154], ["N", 0.8333, 1.0, 0.1154], ["N", 0.6667, 0.1667, 0.1154], ["N", 0.8333, 0.5, 0.1154], ["N", 0.0, 0.8333, 0.1154], ["N", 1.0, 0.3333, 0.1154], ["Ga", 0.1667, 0.6667, 0.1541], ["Ga", 0.3333, 1.0, 0.1541], ["Ga", 0.1667, 0.1667, 0.1541], ["Ga", 0.3333, 0.5, 0.1541], ["Ga", 0.5, 0.8333, 0.1541], ["Ga", 0.5, 0.3333, 0.1541], ["Ga", 0.6667, 0.6667, 0.1541], ["Ga", 0.8333, 1.0, 0.1541], ["Ga", 0.6667, 0.1667, 0.1541], ["Ga", 0.8333, 0.5, 0.1541], ["Ga", 0.0, 0.8333, 0.1541], ["Ga", 1.0, 0.3333, 0.1541], ["N", 0.0, 0.5, 0.1668], ["N", 0.1667, 0.8333, 0.1668], ["N", 0.0, 0.0, 0.1668], ["N", 0.1667, 0.3333, 0.1668], ["N", 0.3333, 0.6667, 0.1668], ["N", 0.3333, 0.1667, 0.1668], ["N", 0.5, 0.5, 0.1668], ["N", 0.6667, 0.8333, 0.1668], ["N", 0.5, 0.0, 0.1668], ["N", 0.6667, 0.3333, 0.1668], ["N", 0.8333, 0.6667, 0.1668], ["N", 0.8333, 0.1667, 0.1668], ["Ga", 0.0, 0.5, 0.2055], ["Ga", 0.1667, 0.8333, 0.2055], ["Ga", 0.0, 0.0, 0.2055], ["Ga", 0.1667, 0.3333, 0.2055], ["Ga", 0.3333, 0.6667, 0.2055], ["Ga", 0.3333, 0.1667, 0.2055], ["Ga", 0.5, 0.5, 0.2055], ["Ga", 0.6667, 0.8333, 0.2055], ["Ga", 0.5, 0.0, 0.2055], ["Ga", 0.6667, 0.3333, 0.2055], ["Ga", 0.8333, 0.6667, 0.2055], ["Ga", 0.8333, 0.1667, 0.2055], ["N", 0.1667, 0.6667, 0.2182], ["N", 0.3333, 1.0, 0.2182], ["N", 0.1667, 0.1667, 0.2182], ["N", 0.3333, 0.5, 0.2182], ["N", 0.5, 0.8333, 0.2182], ["N", 0.5, 0.3333, 0.2182], ["N", 0.6667, 0.6667, 0.2182], ["N", 0.8333, 1.0, 0.2182], ["N", 0.6667, 0.1667, 0.2182], ["N", 0.8333, 0.5, 0.2182], ["N", 0.0, 0.8333, 0.2182], ["N", 1.0, 0.3333, 0.2182], ["H", 0.3333, 1.0, 0.2383], ["H", 0.1667, 0.1667, 0.2383], ["H", 0.3333, 0.5, 0.2383], ["H", 0.5, 0.8333, 0.2383], ["H", 0.6667, 0.6667, 0.2383], ["H", 0.6667, 0.1667, 0.2383], ["H", 0.8333, 0.5, 0.2383], ["H", 0.0, 0.8333, 0.2383], ["H", 1.0, 0.3333, 0.2383], ["Ca", 0.2848, 0.1528, 0.8297], ["Ca", 0.1783, 0.8057, 0.6704], ["O", 0.0429, 0.6456, 0.6406], ["O", 0.3187, 0.7583, 0.6418], ["O", 0.8507, 0.7085, 0.9654], ["O", 0.3101, 0.6703, 0.5911], ["O", 0.5913, 0.6419, 0.8707], ["Ti", 0.7875, 0.3484, 0.764], ["O", 0.2779, 0.7499, 0.9164], ["O", 0.7052, 0.5431, 0.6478], ["Ca", 0.944, 0.0804, 0.7192], ["Ca", 0.8425, 0.4825, 0.8893], ["O", 0.9818, 0.6972, 0.6981], ["O", 0.1318, 0.7451, 0.8135], ["O", 0.1161, 0.3129, 0.7412], ["O", 0.3501, 0.5068, 0.7089], ["O", 0.3834, 0.3384, 0.7495], ["O", 0.3198, 0.6906, 0.9643], ["O", 0.0035, 0.0067, 0.5928], ["Ca", 0.2998, 0.4709, 0.8338], ["O", 0.2876, 0.7316, 0.6993], ["Ca", 0.8447, 0.6396, 0.7366], ["O", 0.9968, 0.1778, 0.6376], ["O", 0.8856, 0.4495, 0.7343], ["O", 0.5049, 0.8452, 0.7426], ["O", 0.6478, 0.6966, 0.7622], ["Ca", 0.6162, 0.8246, 0.8428], ["O", 0.6933, 0.0125, 0.6333], ["O", 0.5298, 0.0568, 0.9036], ["Ca", 0.3903, 0.7024, 0.7809], ["Ca", 0.4947, 0.8673, 0.9373], ["O", 0.8347, 0.6743, 0.5918], ["O", 0.6644, 0.3499, 0.5928], ["O", 0.8438, 0.2614, 0.7884], ["O", 0.125, 0.2434, 0.8264], ["O", 0.0014, 0.6783, 0.9218], ["Ca", 0.8896, 0.6308, 0.8102], ["O", 0.1391, 0.3213, 0.9604], ["O", 0.8307, 0.1038, 0.965], ["O", 0.4114, 0.9207, 0.7951], ["Ca", 0.1932, 0.1732, 0.9421], ["O", 0.0478, 0.419, 0.6839], ["O", 0.5485, 0.666, 0.6668], ["O", 0.0197, 0.4954, 0.5922], ["O", 0.1627, 0.8411, 0.5916], ["Ca", 0.8227, 0.5209, 0.9485], ["O", 0.6911, 0.8623, 0.5919], ["Ti", 0.3364, 0.8213, 0.7306], ["Ca", 0.6906, 0.9201, 0.6723], ["O", 0.6301, 0.1986, 0.7534], ["O", 0.8219, 0.3285, 0.648], ["O", 0.5061, 0.0295, 0.5914], ["Ca", 0.855, 0.5208, 0.6162], ["O", 0.6536, 0.815, 0.9626], ["Ti", 0.1745, 0.6295, 0.6202], ["Ti", 0.5647, 0.51, 0.6711], ["O", 0.9975, 0.9905, 0.9619], ["Ti", 0.2684, 0.3349, 0.7233], ["Ca", 0.4141, 0.1576, 0.7547], ["Ca", 0.5387, 0.4894, 0.784], ["O", 0.6722, 0.4596, 0.9154], ["O", 0.2946, 0.1474, 0.5927], ["Ca", 0.8889, 0.1553, 0.8231], ["O", 0.1704, 0.4757, 0.6338], ["O", 0.7303, 0.0553, 0.8605], ["O", 0.2173, 0.6938, 0.7545], ["Ca", 0.0783, 0.3262, 0.6022], ["Ti", 0.835, 0.003, 0.6162], ["O", 0.7474, 0.4771, 0.7784], ["Ca", 0.4881, 0.8504, 0.6113], ["Ti", 0.3105, 0.8433, 0.8251], ["O", 0.7819, 0.5227, 0.8509], ["O", 0.1547, 0.9796, 0.9184], ["Ti", 0.9369, 0.2724, 0.6625], ["O", 0.4983, 0.0172, 0.9635], ["O", 0.661, 0.5374, 0.7022], ["Ca", 0.9391, 0.3066, 0.9451], ["Ca", 0.8612, 0.7625, 0.6739], ["O", 0.1753, 0.1772, 0.7028], ["Ca", 0.1838, 0.2684, 0.7814], ["Ca", 0.654, 0.6447, 0.9125], ["Ca", 0.8623, 0.4773, 0.6852], ["O", 0.8597, 0.1632, 0.5905], ["O", 0.9309, 0.7955, 0.777], ["Ca", 0.4765, 0.33, 0.6139], ["O", 0.1645, 0.9844, 0.6421], ["O", 0.728, 0.3157, 0.9664], ["Ca", 0.1098, 0.507, 0.7256], ["O", 0.8414, 0.1396, 0.6864], ["O", 0.6852, 0.656, 0.818], ["Ti", 0.707, 0.1002, 0.8936], ["O", 0.7378, 0.9297, 0.8063], ["O", 0.38, 0.7242, 0.834], ["O", 0.8576, 0.8416, 0.9214], ["O", 0.3123, 0.9709, 0.8492], ["Ca", 0.6953, 0.1885, 0.6122], ["O", 0.8287, 0.8773, 0.6395], ["O", 0.724, 0.9799, 0.9176], ["Ca", 0.6537, 0.0283, 0.7721], ["Ca", 0.1886, 0.183, 0.6601], ["Ti", 0.149, 0.9801, 0.6069], ["Ca", 0.5452, 0.2065, 0.9394], ["Ca", 0.6715, 0.6762, 0.6146], ["O", 0.8332, 0.2807, 0.9038], ["Ca", 0.3015, 0.5794, 0.67], ["O", 0.7918, 0.8594, 0.7036], ["O", 0.2578, 0.1052, 0.788], ["Ti", 0.793, 0.8456, 0.7791], ["Ti", 0.0106, 0.8391, 0.9365], ["Ti", 0.6267, 0.5398, 0.846], ["Ti", 0.1739, 0.6904, 0.9459], ["Ca", 0.5782, 0.6983, 0.7204], ["O", 0.8446, 0.994, 0.7588], ["O", 0.0261, 0.5226, 0.9624], ["O", 0.3761, 0.2147, 0.9634], ["O", 0.2948, 0.9575, 0.7345], ["Ca", 0.169, 0.8765, 0.775], ["O", 0.3405, 0.4927, 0.7926], ["O", 0.4624, 0.3888, 0.835], ["O", 0.4842, 0.5031, 0.5927], ["Ca", 0.2942, 0.9282, 0.8924], ["O", 0.4121, 0.355, 0.6567], ["O", 0.1523, 0.8265, 0.9635], ["Ti", 0.8113, 0.9472, 0.9464]]}, "structure_after_r2scan": {"lattice_angstrom": [[9.567, 5.524, 0.0], [-9.567, 5.524, 0.0], [0.0, 0.0, 50.554]], "sites_fractional": [["Ga", 0.9999, 0.5054, 0.5558], ["Ga", 0.1659, 0.8333, 0.555], ["Ga", 0.9954, 0.9971, 0.5556], ["Ga", 0.1699, 0.3352, 0.5448], ["Ga", 0.3289, 0.6699, 0.5556], ["Ga", 0.3316, 0.1639, 0.5557], ["Ga", 0.4991, 0.502, 0.5572], ["Ga", 0.6683, 0.8354, 0.5556], ["Ga", 0.5003, 0.0047, 0.5564], ["Ga", 0.6661, 0.3367, 0.5569], ["Ga", 0.8318, 0.6673, 0.5569], ["Ga", 0.8326, 0.1638, 0.5549], ["N", 0.1641, 0.6685, 0.5417], ["N", 0.3324, 0.0006, 0.5423], ["N", 0.1646, 0.164, 0.5421], ["N", 0.3351, 0.5054, 0.5419], ["N", 0.5003, 0.8353, 0.5432], ["N", 0.4962, 0.3326, 0.5434], ["N", 0.6643, 0.6671, 0.5428], ["N", 0.834, 0.9999, 0.5418], ["N", 0.6696, 0.171, 0.5428], ["N", 0.8324, 0.5008, 0.5427], ["N", 0.9993, 0.8346, 0.5426], ["N", 0.0003, 0.3351, 0.5423], ["Ga", 0.1662, 0.6672, 0.5037], ["Ga", 0.3336, 0.9996, 0.504], ["Ga", 0.1664, 0.1627, 0.5028], ["Ga", 0.3379, 0.5047, 0.5029], ["Ga", 0.5008, 0.8345, 0.5046], ["Ga", 0.5001, 0.3335, 0.5046], ["Ga", 0.6671, 0.6671, 0.5045], ["Ga", 0.8331, 0.9994, 0.5037], ["Ga", 0.6663, 0.1675, 0.5044], ["Ga", 0.8326, 0.5003, 0.5044], ["Ga", 0.9994, 0.8324, 0.5043], ["Ga", 0.9966, 0.3338, 0.503], ["N", 0.0, 0.5, 0.491], ["N", 0.1667, 0.8333, 0.491], ["N", 0.0, 0.0, 0.491], ["N", 0.1667, 0.3333, 0.491], ["N", 0.3333, 0.6667, 0.491], ["N", 0.3333, 0.1667, 0.491], ["N", 0.5, 0.5, 0.491], ["N", 0.6667, 0.8333, 0.491], ["N", 0.5, 0.0, 0.491], ["N", 0.6667, 0.3333, 0.491], ["N", 0.8333, 0.6667, 0.491], ["N", 0.8333, 0.1667, 0.491], ["Ga", 0.0, 0.5, 0.4523], ["Ga", 0.1667, 0.8333, 0.4523], ["Ga", 0.0, 0.0, 0.4523], ["Ga", 0.1667, 0.3333, 0.4523], ["Ga", 0.3333, 0.6667, 0.4523], ["Ga", 0.3333, 0.1667, 0.4523], ["Ga", 0.5, 0.5, 0.4523], ["Ga", 0.6667, 0.8333, 0.4523], ["Ga", 0.5, 0.0, 0.4523], ["Ga", 0.6667, 0.3333, 0.4523], ["Ga", 0.8333, 0.6667, 0.4523], ["Ga", 0.8333, 0.1667, 0.4523], ["N", 0.1667, 0.6667, 0.4396], ["N", 0.3333, 1.0, 0.4396], ["N", 0.1667, 0.1667, 0.4396], ["N", 0.3333, 0.5, 0.4396], ["N", 0.5, 0.8333, 0.4396], ["N", 0.5, 0.3333, 0.4396], ["N", 0.6667, 0.6667, 0.4396], ["N", 0.8333, 1.0, 0.4396], ["N", 0.6667, 0.1667, 0.4396], ["N", 0.8333, 0.5, 0.4396], ["N", 0.0, 0.8333, 0.4396], ["N", 1.0, 0.3333, 0.4396], ["Ga", 0.1667, 0.6667, 0.4009], ["Ga", 0.3333, 1.0, 0.4009], ["Ga", 0.1667, 0.1667, 0.4009], ["Ga", 0.3333, 0.5, 0.4009], ["Ga", 0.5, 0.8333, 0.4009], ["Ga", 0.5, 0.3333, 0.4009], ["Ga", 0.6667, 0.6667, 0.4009], ["Ga", 0.8333, 1.0, 0.4009], ["Ga", 0.6667, 0.1667, 0.4009], ["Ga", 0.8333, 0.5, 0.4009], ["Ga", 0.0, 0.8333, 0.4009], ["Ga", 1.0, 0.3333, 0.4009], ["N", 0.0, 0.5, 0.3882], ["N", 0.1667, 0.8333, 0.3882], ["N", 0.0, 0.0, 0.3882], ["N", 0.1667, 0.3333, 0.3882], ["N", 0.3333, 0.6667, 0.3882], ["N", 0.3333, 0.1667, 0.3882], ["N", 0.5, 0.5, 0.3882], ["N", 0.6667, 0.8333, 0.3882], ["N", 0.5, 0.0, 0.3882], ["N", 0.6667, 0.3333, 0.3882], ["N", 0.8333, 0.6667, 0.3882], ["N", 0.8333, 0.1667, 0.3882], ["Ga", 0.0, 0.5, 0.3495], ["Ga", 0.1667, 0.8333, 0.3495], ["Ga", 0.0, 0.0, 0.3495], ["Ga", 0.1667, 0.3333, 0.3495], ["Ga", 0.3333, 0.6667, 0.3495], ["Ga", 0.3333, 0.1667, 0.3495], ["Ga", 0.5, 0.5, 0.3495], ["Ga", 0.6667, 0.8333, 0.3495], ["Ga", 0.5, 0.0, 0.3495], ["Ga", 0.6667, 0.3333, 0.3495], ["Ga", 0.8333, 0.6667, 0.3495], ["Ga", 0.8333, 0.1667, 0.3495], ["N", 0.1667, 0.6667, 0.3368], ["N", 0.3333, 1.0, 0.3368], ["N", 0.1667, 0.1667, 0.3368], ["N", 0.3333, 0.5, 0.3368], ["N", 0.5, 0.8333, 0.3368], ["N", 0.5, 0.3333, 0.3368], ["N", 0.6667, 0.6667, 0.3368], ["N", 0.8333, 1.0, 0.3368], ["N", 0.6667, 0.1667, 0.3368], ["N", 0.8333, 0.5, 0.3368], ["N", 0.0, 0.8333, 0.3368], ["N", 1.0, 0.3333, 0.3368], ["H", 0.3333, 1.0, 0.3167], ["H", 0.1667, 0.1667, 0.3167], ["H", 0.3333, 0.5, 0.3167], ["H", 0.5, 0.8333, 0.3167], ["H", 0.6667, 0.6667, 0.3167], ["H", 0.6667, 0.1667, 0.3167], ["H", 0.8333, 0.5, 0.3167], ["H", 0.0, 0.8333, 0.3167], ["H", 1.0, 0.3333, 0.3167], ["Ga", 0.0036, 0.502, 0.9996], ["Ga", 0.1675, 0.8356, 0.0006], ["Ga", 0.0012, 0.9987, 0.9995], ["Ga", 0.1613, 0.3298, 0.9959], ["Ga", 0.3321, 0.6691, 0.9997], ["Ga", 0.3405, 0.1701, 0.998], ["Ga", 0.4993, 0.4952, 0.0064], ["Ga", 0.662, 0.8287, 0.0004], ["Ga", 0.4993, 0.0015, 0.9986], ["Ga", 0.6775, 0.3275, 0.0001], ["Ga", 0.8385, 0.675, 0.0005], ["Ga", 0.8278, 0.1544, 0.0002], ["N", 0.1669, 0.6677, 0.0132], ["N", 0.3334, 0.002, 0.0124], ["N", 0.1693, 0.1685, 0.011], ["N", 0.3306, 0.4975, 0.011], ["N", 0.4991, 0.8329, 0.0124], ["N", 0.5089, 0.3329, 0.0128], ["N", 0.6652, 0.6648, 0.013], ["N", 0.8323, 0.9909, 0.0132], ["N", 0.6672, 0.1596, 0.0139], ["N", 0.8376, 0.5045, 0.0122], ["N", 0.004, 0.8374, 0.0136], ["N", 0.9963, 0.3298, 0.0113], ["Ga", 0.1662, 0.667, 0.0514], ["Ga", 0.3336, 0.0004, 0.0508], ["Ga", 0.1671, 0.167, 0.0501], ["Ga", 0.3303, 0.4994, 0.0512], ["Ga", 0.5, 0.8342, 0.051], ["Ga", 0.5011, 0.3309, 0.0518], ["Ga", 0.6682, 0.6683, 0.0521], ["Ga", 0.8337, 0.9991, 0.0515], ["Ga", 0.6666, 0.165, 0.0516], ["Ga", 0.8342, 0.5007, 0.0509], ["Ga", 0.0012, 0.8347, 0.0516], ["Ga", 0.9993, 0.3327, 0.0504], ["N", 0.0, 0.5, 0.064], ["N", 0.1667, 0.8333, 0.064], ["N", 0.0, 0.0, 0.064], ["N", 0.1667, 0.3333, 0.064], ["N", 0.3333, 0.6667, 0.064], ["N", 0.3333, 0.1667, 0.064], ["N", 0.5, 0.5, 0.064], ["N", 0.6667, 0.8333, 0.064], ["N", 0.5, 0.0, 0.064], ["N", 0.6667, 0.3333, 0.064], ["N", 0.8333, 0.6667, 0.064], ["N", 0.8333, 0.1667, 0.064], ["Ga", 0.0, 0.5, 0.1027], ["Ga", 0.1667, 0.8333, 0.1027], ["Ga", 0.0, 0.0, 0.1027], ["Ga", 0.1667, 0.3333, 0.1027], ["Ga", 0.3333, 0.6667, 0.1027], ["Ga", 0.3333, 0.1667, 0.1027], ["Ga", 0.5, 0.5, 0.1027], ["Ga", 0.6667, 0.8333, 0.1027], ["Ga", 0.5, 0.0, 0.1027], ["Ga", 0.6667, 0.3333, 0.1027], ["Ga", 0.8333, 0.6667, 0.1027], ["Ga", 0.8333, 0.1667, 0.1027], ["N", 0.1667, 0.6667, 0.1154], ["N", 0.3333, 1.0, 0.1154], ["N", 0.1667, 0.1667, 0.1154], ["N", 0.3333, 0.5, 0.1154], ["N", 0.5, 0.8333, 0.1154], ["N", 0.5, 0.3333, 0.1154], ["N", 0.6667, 0.6667, 0.1154], ["N", 0.8333, 1.0, 0.1154], ["N", 0.6667, 0.1667, 0.1154], ["N", 0.8333, 0.5, 0.1154], ["N", 0.0, 0.8333, 0.1154], ["N", 1.0, 0.3333, 0.1154], ["Ga", 0.1667, 0.6667, 0.1541], ["Ga", 0.3333, 1.0, 0.1541], ["Ga", 0.1667, 0.1667, 0.1541], ["Ga", 0.3333, 0.5, 0.1541], ["Ga", 0.5, 0.8333, 0.1541], ["Ga", 0.5, 0.3333, 0.1541], ["Ga", 0.6667, 0.6667, 0.1541], ["Ga", 0.8333, 1.0, 0.1541], ["Ga", 0.6667, 0.1667, 0.1541], ["Ga", 0.8333, 0.5, 0.1541], ["Ga", 0.0, 0.8333, 0.1541], ["Ga", 1.0, 0.3333, 0.1541], ["N", 0.0, 0.5, 0.1668], ["N", 0.1667, 0.8333, 0.1668], ["N", 0.0, 0.0, 0.1668], ["N", 0.1667, 0.3333, 0.1668], ["N", 0.3333, 0.6667, 0.1668], ["N", 0.3333, 0.1667, 0.1668], ["N", 0.5, 0.5, 0.1668], ["N", 0.6667, 0.8333, 0.1668], ["N", 0.5, 0.0, 0.1668], ["N", 0.6667, 0.3333, 0.1668], ["N", 0.8333, 0.6667, 0.1668], ["N", 0.8333, 0.1667, 0.1668], ["Ga", 0.0, 0.5, 0.2055], ["Ga", 0.1667, 0.8333, 0.2055], ["Ga", 0.0, 0.0, 0.2055], ["Ga", 0.1667, 0.3333, 0.2055], ["Ga", 0.3333, 0.6667, 0.2055], ["Ga", 0.3333, 0.1667, 0.2055], ["Ga", 0.5, 0.5, 0.2055], ["Ga", 0.6667, 0.8333, 0.2055], ["Ga", 0.5, 0.0, 0.2055], ["Ga", 0.6667, 0.3333, 0.2055], ["Ga", 0.8333, 0.6667, 0.2055], ["Ga", 0.8333, 0.1667, 0.2055], ["N", 0.1667, 0.6667, 0.2182], ["N", 0.3333, 1.0, 0.2182], ["N", 0.1667, 0.1667, 0.2182], ["N", 0.3333, 0.5, 0.2182], ["N", 0.5, 0.8333, 0.2182], ["N", 0.5, 0.3333, 0.2182], ["N", 0.6667, 0.6667, 0.2182], ["N", 0.8333, 1.0, 0.2182], ["N", 0.6667, 0.1667, 0.2182], ["N", 0.8333, 0.5, 0.2182], ["N", 0.0, 0.8333, 0.2182], ["N", 1.0, 0.3333, 0.2182], ["H", 0.3333, 1.0, 0.2383], ["H", 0.1667, 0.1667, 0.2383], ["H", 0.3333, 0.5, 0.2383], ["H", 0.5, 0.8333, 0.2383], ["H", 0.6667, 0.6667, 0.2383], ["H", 0.6667, 0.1667, 0.2383], ["H", 0.8333, 0.5, 0.2383], ["H", 0.0, 0.8333, 0.2383], ["H", 1.0, 0.3333, 0.2383], ["Ca", 0.2608, 0.1384, 0.8273], ["Ca", 0.1648, 0.7976, 0.6702], ["O", 0.0368, 0.6687, 0.6375], ["O", 0.3101, 0.7644, 0.642], ["O", 0.8469, 0.7047, 0.9652], ["O", 0.3074, 0.6723, 0.5909], ["O", 0.5757, 0.6291, 0.8719], ["Ti", 0.7455, 0.3219, 0.7642], ["O", 0.2742, 0.7512, 0.9164], ["O", 0.6782, 0.5185, 0.6489], ["Ca", 0.933, 0.0694, 0.7198], ["Ca", 0.8322, 0.4737, 0.8886], ["O", 0.9545, 0.6479, 0.6978], ["O", 0.1072, 0.7212, 0.8135], ["O", 0.1158, 0.3422, 0.7397], ["O", 0.3831, 0.4967, 0.7002], ["O", 0.3704, 0.3539, 0.7482], ["O", 0.3171, 0.6892, 0.964], ["O", 0.0044, 0.0038, 0.593], ["Ca", 0.2754, 0.4514, 0.8353], ["O", 0.2613, 0.7062, 0.6994], ["Ca", 0.8187, 0.6182, 0.7375], ["O", 0.994, 0.1758, 0.638], ["O", 0.8308, 0.408, 0.7325], ["O", 0.4684, 0.8113, 0.745], ["O", 0.6483, 0.6796, 0.7607], ["Ca", 0.5936, 0.8035, 0.8423], ["O", 0.6944, 0.0076, 0.6334], ["O", 0.5241, 0.0523, 0.9032], ["Ca", 0.3321, 0.6717, 0.7821], ["Ca", 0.4907, 0.8651, 0.9372], ["O", 0.8233, 0.6641, 0.592], ["O", 0.6599, 0.3418, 0.593], ["O", 0.8063, 0.2339, 0.787], ["O", 0.1013, 0.2296, 0.8246], ["O", 0.9977, 0.6762, 0.9218], ["Ca", 0.8663, 0.618, 0.8107], ["O", 0.1368, 0.319, 0.9602], ["O", 0.8297, 0.1034, 0.965], ["O", 0.3787, 0.8956, 0.7962], ["Ca", 0.1889, 0.17, 0.942], ["O", 0.0811, 0.3817, 0.6839], ["O", 0.5435, 0.6677, 0.6607], ["O", 0.0115, 0.4985, 0.5917], ["O", 0.1638, 0.8413, 0.5918], ["Ca", 0.8217, 0.5186, 0.9483], ["O", 0.691, 0.8574, 0.5921], ["Ti", 0.3062, 0.7958, 0.7307], ["Ca", 0.6937, 0.9121, 0.6712], ["O", 0.5782, 0.1772, 0.756], ["O", 0.8231, 0.3291, 0.6502], ["O", 0.5091, 0.0228, 0.5917], ["Ca", 0.8452, 0.5146, 0.6173], ["O", 0.6506, 0.8136, 0.9628], ["Ti", 0.1666, 0.6444, 0.6187], ["Ti", 0.5314, 0.5031, 0.672], ["O", 0.9945, 0.9879, 0.962], ["Ti", 0.259, 0.3473, 0.7213], ["Ca", 0.3698, 0.1523, 0.7468], ["Ca", 0.5211, 0.4794, 0.7839], ["O", 0.6682, 0.4542, 0.9157], ["O", 0.2954, 0.1448, 0.5924], ["Ca", 0.8645, 0.1371, 0.8216], ["O", 0.1521, 0.4885, 0.6334], ["O", 0.7153, 0.0408, 0.8603], ["O", 0.1744, 0.672, 0.7533], ["Ca", 0.0739, 0.3342, 0.6033], ["Ti", 0.8351, 0.9966, 0.6161], ["O", 0.73, 0.4664, 0.7786], ["Ca", 0.4863, 0.8438, 0.6127], ["Ti", 0.2821, 0.8219, 0.8266], ["O", 0.7599, 0.5065, 0.8511], ["O", 0.1494, 0.9775, 0.9184], ["Ti", 0.9359, 0.2642, 0.6635], ["O", 0.4971, 0.0165, 0.9635], ["O", 0.6481, 0.5328, 0.7014], ["Ca", 0.9351, 0.3037, 0.9446], ["Ca", 0.8427, 0.7334, 0.674], ["O", 0.1801, 0.1703, 0.7078], ["Ca", 0.166, 0.2693, 0.7795], ["Ca", 0.6501, 0.6399, 0.9127], ["Ca", 0.7787, 0.4331, 0.6863], ["O", 0.8596, 0.162, 0.5908], ["O", 0.9188, 0.7936, 0.7796], ["Ca", 0.4734, 0.3273, 0.6149], ["O", 0.1711, 0.9921, 0.6428], ["O", 0.7249, 0.3137, 0.9661], ["Ca", 0.058, 0.5009, 0.7206], ["O", 0.8337, 0.1298, 0.6872], ["O", 0.6549, 0.6342, 0.8192], ["Ti", 0.6997, 0.093, 0.8931], ["O", 0.7126, 0.9117, 0.8057], ["O", 0.3516, 0.7049, 0.8362], ["O", 0.8532, 0.8395, 0.9216], ["O", 0.283, 0.9559, 0.8487], ["Ca", 0.694, 0.1839, 0.6131], ["O", 0.8321, 0.873, 0.6399], ["O", 0.7194, 0.977, 0.9177], ["Ca", 0.6094, 0.0041, 0.7733], ["Ca", 0.1766, 0.177, 0.6631], ["Ti", 0.1516, 0.9812, 0.6076], ["Ca", 0.5421, 0.2048, 0.9391], ["Ca", 0.6624, 0.6683, 0.616], ["O", 0.8271, 0.274, 0.903], ["Ca", 0.2935, 0.5775, 0.6676], ["O", 0.7869, 0.8473, 0.7034], ["O", 0.2387, 0.1033, 0.7844], ["Ti", 0.777, 0.8369, 0.7786], ["Ti", 0.0065, 0.8367, 0.9367], ["Ti", 0.602, 0.5204, 0.8474], ["Ti", 0.1704, 0.6895, 0.9457], ["Ca", 0.571, 0.6943, 0.7216], ["O", 0.8215, 0.9816, 0.7577], ["O", 0.0233, 0.5195, 0.9623], ["O", 0.3734, 0.2144, 0.9632], ["O", 0.2704, 0.9362, 0.733], ["Ca", 0.1544, 0.8693, 0.7755], ["O", 0.3239, 0.4813, 0.7945], ["O", 0.4342, 0.3687, 0.838], ["O", 0.4795, 0.4984, 0.5927], ["Ca", 0.2883, 0.9289, 0.8921], ["O", 0.3926, 0.3462, 0.6556], ["O", 0.1492, 0.825, 0.9636], ["Ti", 0.8075, 0.945, 0.9464]]}, "definitions": "The barrier for holes is the channel's valence edge less the insulator's, and that for electrons is the insulator's conduction edge less the channel's. By our own rule, the glass's valence edge passes over one filled level for every 20 anions, which in oxides usually puts it 0.2 to 0.7 eV under the highest, and with nitrogen can put it further. Its conduction edge passes over up to as many empty levels that are spread over fewer than ten atoms.", "run_times": ["r²SCAN and HSE06 on the channel's crystal (4 atoms): 11 s on 16 vCPUs (Intel Xeon).", "melt, quench and vibrations of the glass with PET-MAD, 6 runs (108 atoms): 2,183 to 3,921 s each on 4 vCPUs (AMD EPYC).", "r²SCAN relaxation of the glass in the DFT code, 6 runs (108 atoms): 169 to 1,045 s each on 16 vCPUs (Intel Xeon).", "levels of the glass in the DFT code, once with HSE06 and twice with dielectric-dependent PBE0, 6 runs (108 atoms): 362 to 1,057 s each on 16 vCPUs (AMD EPYC, Intel Xeon).", "melt and quench of the insulator on the channel with PET-MAD, 10 runs (292 atoms): 679 to 2,057 s each on 16 vCPUs (AMD EPYC, Intel Xeon).", "r²SCAN relaxation of the stack in the DFT code, 10 runs (382 atoms): 493 to 1,158 s each on 16 vCPUs (AMD EPYC, Intel Xeon)."]}